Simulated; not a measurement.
{"formula": "K2UCl8", "space_group": "C2/m", "property": "spin–orbit splittings at the band edges", "method": {"name": "r²SCAN with spin–orbit coupling", "program": "dft", "known_error": "In our tests on 11 semiconductors with no atom heavier than tellurium, r²SCAN's split-off energies were typically 5% under the measured ones (in Carrier and Wei, arXiv:cond-mat/0403409), while its gaps are usually too narrow, and its spin splittings have had only one test against measurement (Sakano et al., arXiv:1205.3005)."}, "notes": ["The bands, and so the gap, were made self-consistent with spin–orbit coupling, with no atom moved.", "The crystal has an inversion, which with time reversal keeps every level twofold, so no band's spins are split.", "Coordinates of k are in the reciprocal axes of the conventional cell.", "The remaining notes are on the crystal's structure and ground state.", "In our tests against measurement, r²SCAN bound uranium's fluorides and chlorides too strongly, by 0.06 to 0.24 eV per atom, and most at its highest valences.", "Where empty 5f levels set the gap, that in r²SCAN+rVV10 can be far narrower than a hybrid functional's, and we haven't tested it against measurement.", "With spin–orbit coupling a gap in r²SCAN+rVV10 is usually too narrow, so it needn't be nearer the real one than the gap without."], "values": {"r²SCAN_gap_without_the_coupling_eV": 0.37, "r²SCAN_gap_with_the_coupling_eV": 0.27, "valence_top_at": "near k = (0.33, 1, −0.12)", "conduction_bottom_at": "Γ", "valence_spin_splitting_meV": 0, "valence_spin_splitting_coefficient_α_eV_Å": 0, "conduction_spin_splitting_meV": 0, "conduction_spin_splitting_coefficient_α_eV_Å": 0}, "structure": {"cell": {"a": 8.288, "b": 17.96, "c": 6.032, "beta": 133.26}, "sites": [["K", "4g", 0, 0.2571, 0], ["U", "2c", 0, 0, 0.5], ["Cl", "4h", 0, 0.2811, 0.5], ["Cl", "4i", 0.3183, 0, 0.5475], ["Cl", "8j", 0.1754, 0.0978, 0.8938]], "relaxed_in": "r²SCAN+rVV10", "starting_structure": "a calculated one from the Alexandria database"}, "ground_state": {"method": "r²SCAN+rVV10", "program": "dft", "energy_above_hull_meV_per_atom": 81, "magnetic_order": "none"}, "notes_on_the_results": {"notes": ["Without the coupling, neither edge is a threefold level that lies clear of the other bands, so no split-off energy is given.", "The remaining notes are on the crystal's structure and ground state.", "The crystal's relaxation began in space group P-1 with 11 atoms in the primitive cell, and ended within 0.03 Å of the higher symmetry of space group C2/m."]}, "run_times": {"this_property": ["r²SCAN single point (11 atoms, 36 k-points): 11 s on 4 vCPUs (Intel Xeon).", "r²SCAN single point (11 atoms, 144 k-points): 10 s on 16 vCPUs (Intel Xeon).", "r²SCAN single point with band energies, 2 runs (11 atoms, 96 k-points): 11 s (bands at 52 k-points) and 47 s (bands at 261 k-points) on 16 vCPUs (Intel Xeon).", "r²SCAN+SOC single point with band energies (11 atoms, 64 k-points, with a search for the band edges over many further k-points): 57 s on 16 vCPUs (Intel Xeon).", "Together these used 34 vCPU-minutes."]}}